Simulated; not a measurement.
{"formula": "C5H7ClNO4PZn", "space_group": "P2_1/c", "property": "band gap under pressure", "method": {"name": "r²SCAN+rVV10, from cells of slightly less and more volume with the shape and atoms relaxed, at 0 K", "program": "dft", "known_error": "In our tests of r²SCAN on nine mostly stiff crystals without moments, the gap's dE/d ln V was on average 1.0 eV from the measured one and its dE/dP 7 meV per GPa, though a soft crystal's error per GPa can be many times that."}, "notes": ["Its molecules, chains or layers are only weakly bound to one another, so the modulus, and any slope per GPa, is rough.", "The remaining notes are on the crystal's structure and ground state.", "The gap in r²SCAN+rVV10 is typically 20 to 30% too narrow, by our tests."], "values": {"gap_slope_with_pressure_meV_per_GPa": 66.8, "gap_slope_with_log_volume_eV": -1.31, "least_direct_gap_slope_with_log_volume_eV": -1.14, "hydrostatic_bulk_modulus_GPa": 19.6}, "structure": {"cell": {"a": 11.105, "b": 9.323, "c": 8.667, "beta": 107.94}, "sites": [["N", "4e", 0.233, 0.0823, 0.0188], ["H", "4e", 0.0126, 0.2524, 0.1352], ["H", "4e", 0.0256, 0.0221, 0.2895], ["H", "4e", 0.1584, 0.2145, 0.4676], ["H", "4e", 0.178, 0.6674, 0.762], ["H", "4e", 0.2919, 0.1003, 0.9476], ["H", "4e", 0.3061, 0.6214, 0.5738], ["H", "4e", 0.4396, 0.7142, 0.3463], ["Zn", "4e", 0.3638, 0.0202, 0.6529], ["C", "4e", 0.0772, 0.1675, 0.1281], ["C", "4e", 0.0846, 0.039, 0.212], ["C", "4e", 0.1548, 0.1877, 0.0327], ["C", "4e", 0.1681, 0.567, 0.6969], ["C", "4e", 0.2413, 0.5436, 0.5965], ["P", "4e", 0.4616, 0.2142, 0.4118], ["O", "4e", 0.3663, 0.1265, 0.4651], ["O", "4e", 0.4018, 0.1415, 0.8456], ["O", "4e", 0.4163, 0.7582, 0.4383], ["O", "4e", 0.489, 0.6355, 0.212], ["Cl", "4e", 0.1709, 0.5677, 0.1206]], "relaxed_in": "r²SCAN+rVV10", "starting_structure": "a measured one from the Crystallography Open Database"}, "ground_state": {"method": "r²SCAN+rVV10", "program": "dft", "energy_above_hull_meV_per_atom": 125, "band_gap_eV": 3.73, "magnetic_order": "none"}, "notes_on_the_results": {"notes": ["With 2% less and more volume (steps of 0.02 in ln V), and the shape and atoms relaxed, the pressure changes by +0.43 and −0.36 GPa, which is a bulk modulus of 19.6 GPa. Each 1% of volume changes a by 0.44%, b by 0.20% and c by 0.18%, and the angles too.", "The r²SCAN+rVV10 gap changes by +26 meV when squeezed and by −26 meV when stretched, so dE/d ln V is −1.31 eV and dE/dP is 66.8 meV per GPa.", "The least direct gap changes by +22 meV when squeezed and by −23 meV when stretched, so its dE/d ln V is −1.14 eV and its dE/dP is 58.2 meV per GPa.", "The remaining notes are on the crystal's structure and ground state.", "Its volume ends 5% smaller than in the measured structure from which it began. The calculation leaves out thermal and zero-point expansion."]}, "run_times": {"this_property": ["r²SCAN+rVV10 relaxation in a fixed cell, 7 runs (80 atoms, 48 k-points): from 31 s (1 step) to 2.1 min (9 steps) on 16 vCPUs, summing to 7.7 min.", "r²SCAN+rVV10 single point with band energies, 3 runs (80 atoms, bands at 26 k-points): from 14 s (12 k-points) to 23 s (18 k-points) on 16 vCPUs (AMD EPYC), summing to 53 s.", "Together these used 2.3 vCPU-hours."]}}